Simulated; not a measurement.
{"material": "amorphous P₂Si₂O₉ on Si", "family": "amorphous insulators on silicon, germanium and other cubic channels", "design": {"channel": "Si", "host": "P", "guest": "Si", "share": 0.5, "nitrogen": 0}, "what": "one periodic stack of amorphous P₂Si₂O₉ and Si(001), with two interfaces", "formula": "O106P20Si108", "method": "A stack is periodic, with two abrupt interfaces on Si(001), and has no native oxide, interlayer, hydrogen or fixed charge. The insulator has just enough extra anions to take the electrons of the faces' cut bonds. The insulator was melted and quenched between the faces by the learned potential PET-MAD, with every mass set to 25 u, under restraints that keep the channel whole, its back bonds free of anions, the anions apart and the film unpolarised. Then r²SCAN relaxed it for up to about eight steps at one k-point, with the channel's inner planes held, and lined up the two sides by the potentials at their atoms. The insulator's edges are medians over 6 cells of the glass alone, which PET-MAD quenched and r²SCAN relaxed. They are from PBE0 with 1/ε∞ of exact exchange, in one snapshot of PET-MAD's zero-point and 300 K vibrations. The channel's edges are HSE06's at r²SCAN's lattice, with the valence edge raised as spin–orbit coupling raises r²SCAN's. The code is our DFT code, but for the channel's lattice and spin–orbit shift and the glass's ε∞, which are VASP's.", "check_against_measurements": {"summary": "This method failed its check, against internal photoemission from one group on 12 channels and photoemission from seven groups on silicon. Between channels, a change in the insulator's conduction edge over the channel's valence edge was 0.68 eV off (root mean square), where 0.5 was allowed and predicting no change gives 0.70. A change of insulator was 0.69 eV off for electrons, against 0.64, and 0.87 for holes, against 0.92. Without silica, both were about twice as far off as predicting no change. Against internal photoemission, the conduction edges of insulators other than silica lay 0.5 eV too low on silicon, on average, and 0.5 eV too high on germanium. Barriers for holes were 0.7 eV too high on average, and Al₂O₃'s and HfO₂'s on silicon 0.9 to 2.3 eV too high. Nine of the alloy channels weren't compared, SiGe among them. The channel's gap, which the barrier for electrons subtracts, is unchecked, as are the density, the permittivity and the bonds.", "properties": {}}, "caveats": ["The potential feels no long-range field, and it sets where the ions near the interface end up, and so the interface's dipole. Melting eight pairs again in r²SCAN moved their mean barriers by up to 0.7 eV, and the standard errors leave that out.", "A stack has a gap if r²SCAN gives it over 0.3 eV at its one k-point. The others are averaged in, and the mean is unsound if they are the majority.", "By our own rule, a cell is partly crystallised if its cations' strongest Bragg peak is over half a perfect crystal's. Glassy ones have 0.15 to 0.4 of it, and some lie between.", "The hybrid's gaps of these glasses can miss those of real films by about 2 eV either way. Silica's is 9.9 eV against a measured 8.9 (Afanas'ev and Stesmans, 2000)."], "against_photoemission": "This very pair wasn't compared. In the check's Si₀.₆Hf₀.₄O₂ on Si, the insulator's conduction edge over the channel's valence edge is 0.28 eV above one group's measured value, and the barrier for holes is 1.22 eV above one group's measured value. In the check's SiO₂ on Si, the insulator's conduction edge over the channel's valence edge is 0.11 eV below the median of 3 series of measurements (whose values span 0.2 eV), and the barrier for holes is 1.13 eV above the median of 5 series of measurements (whose values span 0.5 eV). This design may miss by another amount.", "this_stack": {"electron_barrier_ev": 1.764, "hole_barrier_ev": 6.321, "r2scan_gap_at_one_k_point_ev": 1.041}, "mean_of_all_stacks": {"electron_barrier_ev": 2.805, "hole_barrier_ev": 5.279, "percent_with_a_gap": 60.0}, "partly_crystallised": false, "strongest_bragg_peak_of_the_cations": 0.195, "mean_atom_of_the_channel_faces": {"bonds_to_insulator_anions": 2.062, "bonds_to_insulator_cations": 0.0, "bonds_along_the_face": 0.0, "share_with_under_four_bonds": 0.0}, "largest_force_left_ev_angstrom": 0.046, "quench_ps": 13.8, "structure_from_learned_potential": {"lattice_angstrom": [[10.88, 0.0, 0.0], [0.0, 10.88, 0.0], [0.0, 0.0, 35.388]], "sites_fractional": [["Si", 0.9981, 0.9853, 0.3746], ["Si", 0.2648, 0.2933, 0.3832], ["Si", 0.0159, 0.5293, 0.3902], ["Si", 0.2372, 0.7216, 0.3811], ["Si", 0.5348, 0.0514, 0.3911], ["Si", 0.7574, 0.2407, 0.3766], ["Si", 0.4773, 0.4947, 0.3827], ["Si", 0.7829, 0.7948, 0.3896], ["Si", 0.1176, 0.3903, 0.3458], ["Si", 0.3743, 0.1334, 0.3513], ["Si", 0.1391, 0.8698, 0.3427], ["Si", 0.3756, 0.6241, 0.3409], ["Si", 0.6352, 0.3914, 0.3479], ["Si", 0.8849, 0.1249, 0.3388], ["Si", 0.6245, 0.8869, 0.3522], ["Si", 0.8755, 0.6357, 0.3502], ["Si", 0.0082, 0.258, 0.3059], ["Si", 0.2595, 0.0065, 0.3086], ["Si", 0.0008, 0.7497, 0.3076], ["Si", 0.2483, 0.4993, 0.3053], ["Si", 0.5039, 0.256, 0.3101], ["Si", 0.7469, 0.9974, 0.307], ["Si", 0.5064, 0.7586, 0.3092], ["Si", 0.7565, 0.5113, 0.3087], ["Si", 0.125, 0.125, 0.269], ["Si", 0.375, 0.375, 0.269], ["Si", 0.125, 0.625, 0.269], ["Si", 0.375, 0.875, 0.269], ["Si", 0.625, 0.125, 0.269], ["Si", 0.875, 0.375, 0.269], ["Si", 0.625, 0.625, 0.269], ["Si", 0.875, 0.875, 0.269], ["Si", 0.0, 0.0, 0.2306], ["Si", 0.25, 0.25, 0.2306], ["Si", 0.0, 0.5, 0.2306], ["Si", 0.25, 0.75, 0.2306], ["Si", 0.5, 0.0, 0.2306], ["Si", 0.75, 0.25, 0.2306], ["Si", 0.5, 0.5, 0.2306], ["Si", 0.75, 0.75, 0.2306], ["Si", 0.125, 0.375, 0.1921], ["Si", 0.375, 0.125, 0.1921], ["Si", 0.125, 0.875, 0.1921], ["Si", 0.375, 0.625, 0.1921], ["Si", 0.625, 0.375, 0.1921], ["Si", 0.875, 0.125, 0.1921], ["Si", 0.625, 0.875, 0.1921], ["Si", 0.875, 0.625, 0.1921], ["Si", 0.0, 0.25, 0.1537], ["Si", 0.25, 0.0, 0.1537], ["Si", 0.0, 0.75, 0.1537], ["Si", 0.25, 0.5, 0.1537], ["Si", 0.5, 0.25, 0.1537], ["Si", 0.75, 0.0, 0.1537], ["Si", 0.5, 0.75, 0.1537], ["Si", 0.75, 0.5, 0.1537], ["Si", 0.125, 0.125, 0.1153], ["Si", 0.375, 0.375, 0.1153], ["Si", 0.125, 0.625, 0.1153], ["Si", 0.375, 0.875, 0.1153], ["Si", 0.625, 0.125, 0.1153], ["Si", 0.875, 0.375, 0.1153], ["Si", 0.625, 0.625, 0.1153], ["Si", 0.875, 0.875, 0.1153], ["Si", 0.9995, 0.0006, 0.0785], ["Si", 0.2491, 0.2496, 0.0775], ["Si", 0.0013, 0.5021, 0.0763], ["Si", 0.2525, 0.742, 0.0786], ["Si", 0.5026, 0.0049, 0.076], ["Si", 0.7489, 0.2485, 0.0762], ["Si", 0.5087, 0.4934, 0.0766], ["Si", 0.7526, 0.7449, 0.0765], ["Si", 0.1287, 0.3747, 0.039], ["Si", 0.3702, 0.1285, 0.0376], ["Si", 0.1164, 0.8622, 0.0442], ["Si", 0.3794, 0.6183, 0.0405], ["Si", 0.62, 0.3606, 0.0367], ["Si", 0.8766, 0.1204, 0.0388], ["Si", 0.6327, 0.8777, 0.0396], ["Si", 0.8757, 0.6215, 0.0359], ["Si", 0.9855, 0.2636, 0.0029], ["Si", 0.2584, 0.9666, 0.0097], ["Si", 0.9852, 0.7721, 0.9997], ["Si", 0.2758, 0.4783, 0.0016], ["Si", 0.4003, 0.238, 0.9805], ["Si", 0.7769, 0.9764, 0.9994], ["Si", 0.4782, 0.7743, 0.0076], ["Si", 0.7725, 0.4609, 0.0021], ["O", 0.7711, 0.8618, 0.737], ["O", 0.1848, 0.0035, 0.971], ["O", 0.9404, 0.2483, 0.798], ["Si", 0.6073, 0.8681, 0.8193], ["Si", 0.3015, 0.1142, 0.4961], ["O", 0.2045, 0.2851, 0.427], ["O", 0.0278, 0.2981, 0.556], ["O", 0.2037, 0.0604, 0.4656], ["O", 0.662, 0.6892, 0.4936], ["Si", 0.6488, 0.6442, 0.6663], ["O", 0.964, 0.4749, 0.4269], ["O", 0.8163, 0.285, 0.4825], ["O", 0.8066, 0.2358, 0.5542], ["O", 0.2894, 0.2062, 0.9506], ["O", 0.0035, 0.4552, 0.8496], ["O", 0.0027, 0.8179, 0.64], ["O", 0.1632, 0.1386, 0.7469], ["Si", 0.0996, 0.5968, 0.9403], ["P", 0.2796, 0.9059, 0.6952], ["O", 0.1074, 0.4315, 0.912], ["Si", 0.1636, 0.1291, 0.9484], ["Si", 0.721, 0.2591, 0.5169], ["O", 0.2197, 0.1464, 0.5336], ["O", 0.16, 0.947, 0.7891], ["O", 0.3345, 0.7575, 0.5533], ["O", 0.5447, 0.1634, 0.7509], ["P", 0.0663, 0.0398, 0.4537], ["O", 0.5381, 0.1525, 0.8285], ["O", 0.4763, 0.5071, 0.5484], ["P", 0.2339, 0.0416, 0.7644], ["Si", 0.8558, 0.985, 0.7367], ["Si", 0.5932, 0.0793, 0.9382], ["O", 0.4958, 0.7738, 0.8271], ["O", 0.8821, 0.8759, 0.987], ["O", 0.3934, 0.6849, 0.4877], ["Si", 0.4752, 0.8159, 0.9286], ["O", 0.6432, 0.9201, 0.4877], ["O", 0.0703, 0.7259, 0.9649], ["O", 0.6412, 0.966, 0.8544], ["O", 0.0328, 0.0479, 0.8431], ["O", 0.8477, 0.612, 0.84], ["O", 0.8763, 0.3585, 0.9903], ["O", 0.8957, 0.8917, 0.3904], ["Si", 0.8594, 0.7256, 0.8098], ["O", 0.3491, 0.6517, 0.8668], ["Si", 0.428, 0.6911, 0.442], ["O", 0.5328, 0.797, 0.442], ["Si", 0.0232, 0.951, 0.8083], ["O", 0.7939, 0.6985, 0.9152], ["O", 0.5174, 0.0527, 0.4371], ["O", 0.7624, 0.1022, 0.7331], ["O", 0.7081, 0.6455, 0.7083], ["P", 0.822, 0.5763, 0.9293], ["O", 0.7476, 0.5796, 0.6388], ["O", 0.0781, 0.0472, 0.4095], ["P", 0.9098, 0.282, 0.5822], ["Si", 0.8158, 0.721, 0.729], ["O", 0.899, 0.0596, 0.9015], ["O", 0.5947, 0.3713, 0.5943], ["O", 0.9398, 0.7268, 0.7042], ["Si", 0.5591, 0.0427, 0.4812], ["O", 0.3636, 0.7732, 0.6224], ["O", 0.2808, 0.9969, 0.6654], ["O", 0.8569, 0.6607, 0.7691], ["O", 0.7124, 0.2736, 0.7791], ["O", 0.602, 0.7866, 0.6537], ["O", 0.9232, 0.6581, 0.5942], ["O", 0.9291, 0.2041, 0.6147], ["O", 0.7537, 0.7919, 0.4356], ["P", 0.8145, 0.2656, 0.8094], ["P", 0.6045, 0.4505, 0.5611], ["O", 0.2484, 0.5682, 0.5274], ["O", 0.5081, 0.9612, 0.9281], ["O", 0.268, 0.3594, 0.561], ["O", 0.7859, 0.077, 0.4497], ["O", 0.6246, 0.1543, 0.5049], ["P", 0.6751, 0.2145, 0.7382], ["O", 0.0042, 0.9357, 0.4703], ["O", 0.3496, 0.2491, 0.4795], ["O", 0.3459, 0.0838, 0.7904], ["P", 0.4911, 0.67, 0.859], ["O", 0.7336, 0.8002, 0.8141], ["O", 0.6985, 0.5616, 0.5671], ["O", 0.2092, 0.336, 0.8526], ["O", 0.2138, 0.8445, 0.8603], ["O", 0.4937, 0.5743, 0.4221], ["O", 0.9246, 0.9974, 0.7769], ["O", 0.6422, 0.1528, 0.3866], ["P", 0.642, 0.107, 0.855], ["O", 0.3078, 0.5715, 0.5967], ["O", 0.1291, 0.6292, 0.3938], ["O", 0.0485, 0.2056, 0.9648], ["P", 0.2539, 0.3484, 0.4637], ["Si", 0.4581, 0.743, 0.6585], ["P", 0.2776, 0.7006, 0.5121], ["Si", 0.4928, 0.089, 0.7872], ["O", 0.7114, 0.037, 0.9615], ["O", 0.502, 0.6, 0.6656], ["O", 0.3861, 0.3855, 0.9867], ["O", 0.0022, 0.2524, 0.8779], ["O", 0.9756, 0.8125, 0.8191], ["O", 0.6282, 0.1451, 0.8958], ["O", 0.6478, 0.3882, 0.5236], ["O", 0.1506, 0.6613, 0.9006], ["O", 0.3032, 0.4718, 0.4592], ["Si", 0.3313, 0.4898, 0.5575], ["O", 0.1341, 0.0907, 0.9044], ["O", 0.9974, 0.1707, 0.4613], ["O", 0.7647, 0.1603, 0.8386], ["O", 0.8456, 0.2674, 0.4141], ["O", 0.1466, 0.7398, 0.5927], ["O", 0.5589, 0.5589, 0.8502], ["P", 0.8558, 0.1917, 0.4512], ["O", 0.6732, 0.3063, 0.709], ["O", 0.1768, 0.7756, 0.4993], ["O", 0.524, 0.1911, 0.9586], ["O", 0.5416, 0.7464, 0.8931], ["O", 0.7341, 0.5193, 0.9589], ["O", 0.8778, 0.4214, 0.5917], ["P", 0.8674, 0.4829, 0.8545], ["P", 0.2528, 0.7483, 0.886], ["Si", 0.1622, 0.2835, 0.5376], ["O", 0.3092, 0.9518, 0.737], ["O", 0.3863, 0.3785, 0.3904], ["P", 0.2867, 0.7108, 0.5919], ["O", 0.371, 0.8754, 0.9971], ["O", 0.9506, 0.9679, 0.7014], ["O", 0.3272, 0.7949, 0.9216], ["O", 0.5607, 0.9571, 0.7861], ["P", 0.0091, 0.106, 0.883], ["O", 0.3814, 0.8021, 0.6933], ["P", 0.0344, 0.691, 0.6208], ["Si", 0.8106, 0.552, 0.5984], ["O", 0.8159, 0.4722, 0.8947], ["O", 0.2085, 0.5405, 0.9656], ["P", 0.1015, 0.3653, 0.875], ["O", 0.1494, 0.3406, 0.4947], ["P", 0.6537, 0.7914, 0.4672], ["O", 0.9529, 0.5512, 0.9441], ["O", 0.4223, 0.0321, 0.502], ["O", 0.7857, 0.3892, 0.8323], ["Si", 0.0127, 0.8414, 0.6861], ["O", 0.1555, 0.8323, 0.7], ["O", 0.5254, 0.7417, 0.9645], ["O", 0.3152, 0.7528, 0.4196], ["O", 0.0794, 0.5933, 0.6451]]}, "structure_after_r2scan": {"lattice_angstrom": [[10.88, 0.0, 0.0], [0.0, 10.88, 0.0], [0.0, 0.0, 35.388]], "sites_fractional": [["Si", 0.9898, 0.9752, 0.3747], ["Si", 0.2643, 0.2827, 0.3814], ["Si", 0.0168, 0.5192, 0.3897], ["Si", 0.2303, 0.7172, 0.3789], ["Si", 0.5308, 0.0434, 0.3899], ["Si", 0.7482, 0.2363, 0.3773], ["Si", 0.4708, 0.4872, 0.3807], ["Si", 0.7768, 0.7838, 0.3874], ["Si", 0.1163, 0.3837, 0.346], ["Si", 0.3729, 0.1253, 0.3503], ["Si", 0.1339, 0.8674, 0.3419], ["Si", 0.3713, 0.6202, 0.3399], ["Si", 0.6324, 0.3883, 0.3474], ["Si", 0.8805, 0.1225, 0.3405], ["Si", 0.6213, 0.8822, 0.3519], ["Si", 0.8739, 0.627, 0.3507], ["Si", 0.0045, 0.2536, 0.3061], ["Si", 0.2556, 0.0028, 0.3077], ["Si", 0.9961, 0.7452, 0.3074], ["Si", 0.2444, 0.4942, 0.3048], ["Si", 0.5019, 0.2531, 0.3097], ["Si", 0.7454, 0.9955, 0.3072], ["Si", 0.5035, 0.7554, 0.3086], ["Si", 0.7546, 0.5081, 0.3082], ["Si", 0.125, 0.125, 0.269], ["Si", 0.375, 0.375, 0.269], ["Si", 0.125, 0.625, 0.269], ["Si", 0.375, 0.875, 0.269], ["Si", 0.625, 0.125, 0.269], ["Si", 0.875, 0.375, 0.269], ["Si", 0.625, 0.625, 0.269], ["Si", 0.875, 0.875, 0.269], ["Si", 0.0, 0.0, 0.2306], ["Si", 0.25, 0.25, 0.2306], ["Si", 0.0, 0.5, 0.2306], ["Si", 0.25, 0.75, 0.2306], ["Si", 0.5, 0.0, 0.2306], ["Si", 0.75, 0.25, 0.2306], ["Si", 0.5, 0.5, 0.2306], ["Si", 0.75, 0.75, 0.2306], ["Si", 0.125, 0.375, 0.1921], ["Si", 0.375, 0.125, 0.1921], ["Si", 0.125, 0.875, 0.1921], ["Si", 0.375, 0.625, 0.1921], ["Si", 0.625, 0.375, 0.1921], ["Si", 0.875, 0.125, 0.1921], ["Si", 0.625, 0.875, 0.1921], ["Si", 0.875, 0.625, 0.1921], ["Si", 0.0, 0.25, 0.1537], ["Si", 0.25, 0.0, 0.1537], ["Si", 0.0, 0.75, 0.1537], ["Si", 0.25, 0.5, 0.1537], ["Si", 0.5, 0.25, 0.1537], ["Si", 0.75, 0.0, 0.1537], ["Si", 0.5, 0.75, 0.1537], ["Si", 0.75, 0.5, 0.1537], ["Si", 0.125, 0.125, 0.1153], ["Si", 0.375, 0.375, 0.1153], ["Si", 0.125, 0.625, 0.1153], ["Si", 0.375, 0.875, 0.1153], ["Si", 0.625, 0.125, 0.1153], ["Si", 0.875, 0.375, 0.1153], ["Si", 0.625, 0.625, 0.1153], ["Si", 0.875, 0.875, 0.1153], ["Si", 0.9973, 0.0026, 0.0788], ["Si", 0.2482, 0.2498, 0.0769], ["Si", 0.0004, 0.5027, 0.076], ["Si", 0.2514, 0.7418, 0.0784], ["Si", 0.4984, 0.0074, 0.0757], ["Si", 0.7452, 0.2543, 0.0761], ["Si", 0.51, 0.4917, 0.0757], ["Si", 0.7495, 0.7475, 0.0766], ["Si", 0.1247, 0.3725, 0.0382], ["Si", 0.3636, 0.1264, 0.0357], ["Si", 0.1131, 0.8631, 0.0449], ["Si", 0.3753, 0.6142, 0.0398], ["Si", 0.6104, 0.3535, 0.0334], ["Si", 0.8705, 0.1222, 0.0398], ["Si", 0.6245, 0.8777, 0.0395], ["Si", 0.87, 0.6209, 0.036], ["Si", 0.9805, 0.2596, 0.0026], ["Si", 0.2506, 0.9643, 0.0083], ["Si", 0.9724, 0.779, 0.0029], ["Si", 0.269, 0.476, 0.0002], ["Si", 0.3874, 0.2325, 0.9779], ["Si", 0.7671, 0.9814, 0.0006], ["Si", 0.47, 0.7729, 0.0073], ["Si", 0.7708, 0.4591, 0.0027], ["O", 0.7554, 0.8495, 0.7329], ["O", 0.1724, 0.9955, 0.9696], ["O", 0.9202, 0.2275, 0.7908], ["Si", 0.5996, 0.8509, 0.8183], ["Si", 0.2916, 0.0812, 0.4971], ["O", 0.2079, 0.262, 0.4258], ["O", 0.0129, 0.2652, 0.5536], ["O", 0.1864, 0.0338, 0.4684], ["O", 0.6547, 0.6687, 0.4919], ["Si", 0.6349, 0.6279, 0.6608], ["O", 0.9784, 0.4585, 0.4272], ["O", 0.803, 0.2653, 0.4843], ["O", 0.7886, 0.2123, 0.555], ["O", 0.2767, 0.1942, 0.9481], ["O", 0.9987, 0.4309, 0.8452], ["O", 0.9765, 0.806, 0.6355], ["O", 0.1545, 0.114, 0.7408], ["Si", 0.0947, 0.6187, 0.9435], ["P", 0.2718, 0.8901, 0.6901], ["O", 0.1347, 0.3642, 0.9002], ["Si", 0.1489, 0.1208, 0.9467], ["Si", 0.7046, 0.2337, 0.517], ["O", 0.2139, 0.119, 0.5354], ["O", 0.1493, 0.9248, 0.7842], ["O", 0.3111, 0.7393, 0.5489], ["O", 0.5307, 0.1447, 0.7497], ["P", 0.0484, 0.0198, 0.4557], ["O", 0.5223, 0.1328, 0.8271], ["O", 0.4569, 0.4864, 0.5467], ["P", 0.2233, 0.0191, 0.7599], ["Si", 0.8414, 0.9722, 0.7337], ["Si", 0.5862, 0.0749, 0.9372], ["O", 0.4891, 0.7572, 0.8273], ["O", 0.8716, 0.8807, 0.9877], ["O", 0.3752, 0.6686, 0.4844], ["Si", 0.4742, 0.8082, 0.9279], ["O", 0.6408, 0.8997, 0.4866], ["O", 0.0517, 0.7399, 0.965], ["O", 0.6329, 0.9506, 0.8526], ["O", 0.0247, 0.0137, 0.8407], ["O", 0.8434, 0.5887, 0.8353], ["O", 0.8764, 0.3592, 0.9897], ["O", 0.8879, 0.8821, 0.391], ["Si", 0.8477, 0.7033, 0.8059], ["O", 0.3468, 0.635, 0.868], ["Si", 0.4181, 0.683, 0.4393], ["O", 0.5261, 0.7838, 0.4418], ["Si", 0.0137, 0.9266, 0.8043], ["O", 0.8117, 0.6857, 0.9103], ["O", 0.5081, 0.0336, 0.4363], ["O", 0.7489, 0.0903, 0.7333], ["O", 0.6966, 0.635, 0.7023], ["P", 0.8339, 0.565, 0.9266], ["O", 0.7345, 0.5636, 0.6338], ["O", 0.068, 0.0217, 0.4123], ["P", 0.8958, 0.2637, 0.5804], ["Si", 0.8012, 0.7088, 0.7249], ["O", 0.8777, 0.0317, 0.8953], ["O", 0.5777, 0.3619, 0.595], ["O", 0.929, 0.7196, 0.7018], ["Si", 0.5488, 0.0167, 0.4799], ["O", 0.3458, 0.7517, 0.6177], ["O", 0.2908, 0.9821, 0.6611], ["O", 0.8351, 0.6431, 0.7645], ["O", 0.6934, 0.2676, 0.7764], ["O", 0.5832, 0.7684, 0.6478], ["O", 0.9042, 0.6452, 0.5889], ["O", 0.9131, 0.1984, 0.6156], ["O", 0.7465, 0.7685, 0.4336], ["P", 0.7996, 0.2507, 0.8057], ["P", 0.5851, 0.4313, 0.5598], ["O", 0.229, 0.5478, 0.5234], ["O", 0.5093, 0.9524, 0.9257], ["O", 0.2483, 0.3399, 0.5598], ["O", 0.7729, 0.0643, 0.4484], ["O", 0.6101, 0.1279, 0.5054], ["P", 0.6581, 0.2008, 0.7367], ["O", 0.9808, 0.9234, 0.4746], ["O", 0.344, 0.212, 0.48], ["O", 0.3333, 0.0608, 0.7863], ["P", 0.4884, 0.6541, 0.8597], ["O", 0.726, 0.7837, 0.8121], ["O", 0.6799, 0.5432, 0.5629], ["O", 0.1765, 0.2797, 0.8317], ["O", 0.2138, 0.8251, 0.8555], ["O", 0.4815, 0.5641, 0.4209], ["O", 0.9162, 0.9762, 0.7729], ["O", 0.6314, 0.153, 0.3893], ["P", 0.6307, 0.0914, 0.8531], ["O", 0.2822, 0.5535, 0.5923], ["O", 0.1245, 0.6263, 0.3938], ["O", 0.0352, 0.1976, 0.9637], ["P", 0.2546, 0.3156, 0.4638], ["Si", 0.441, 0.7214, 0.6533], ["P", 0.2561, 0.6791, 0.507], ["Si", 0.4801, 0.0691, 0.786], ["O", 0.7042, 0.0407, 0.9616], ["O", 0.4889, 0.58, 0.6608], ["O", 0.3702, 0.3815, 0.9812], ["O", 0.9812, 0.2202, 0.8684], ["O", 0.9681, 0.7863, 0.8128], ["O", 0.6226, 0.1354, 0.8931], ["O", 0.6262, 0.3601, 0.5239], ["O", 0.1481, 0.6588, 0.9016], ["O", 0.3139, 0.4354, 0.4639], ["Si", 0.3106, 0.4695, 0.5535], ["O", 0.1116, 0.0745, 0.9033], ["O", 0.9846, 0.1548, 0.4612], ["O", 0.7487, 0.142, 0.8331], ["O", 0.8324, 0.2626, 0.4162], ["O", 0.1266, 0.7277, 0.5899], ["O", 0.5553, 0.5434, 0.8499], ["P", 0.8435, 0.1784, 0.4511], ["O", 0.6522, 0.2851, 0.7054], ["O", 0.1525, 0.75, 0.4943], ["O", 0.5091, 0.1862, 0.9539], ["O", 0.5401, 0.7319, 0.8931], ["O", 0.7465, 0.5171, 0.9571], ["O", 0.8669, 0.4073, 0.5854], ["P", 0.8658, 0.4622, 0.8521], ["P", 0.252, 0.7379, 0.8844], ["Si", 0.1504, 0.2541, 0.5363], ["O", 0.2986, 0.9276, 0.7327], ["O", 0.3814, 0.3717, 0.3902], ["P", 0.2653, 0.6926, 0.5873], ["O", 0.363, 0.8725, 0.9944], ["O", 0.9309, 0.9592, 0.6967], ["O", 0.3265, 0.7934, 0.9183], ["O", 0.5499, 0.9381, 0.7848], ["P", 0.9913, 0.0794, 0.8793], ["O", 0.362, 0.7757, 0.6885], ["P", 0.0116, 0.6791, 0.6167], ["Si", 0.7951, 0.535, 0.5929], ["O", 0.8179, 0.4573, 0.8926], ["O", 0.1997, 0.5453, 0.9648], ["P", 0.0985, 0.3174, 0.8631], ["O", 0.1438, 0.3067, 0.4931], ["P", 0.6486, 0.7712, 0.4656], ["O", 0.9702, 0.5352, 0.9374], ["O", 0.4123, 0.9967, 0.5013], ["O", 0.7777, 0.3692, 0.831], ["Si", 0.9945, 0.834, 0.6812], ["O", 0.1402, 0.8302, 0.6916], ["O", 0.5195, 0.7356, 0.9643], ["O", 0.3095, 0.752, 0.4174], ["O", 0.0539, 0.5824, 0.6418]]}, "definitions": "The barrier for holes is the channel's valence edge less the insulator's, and that for electrons is the insulator's conduction edge less the channel's. By our own rule, the glass's valence edge passes over one filled level for every 20 anions, which in oxides usually puts it 0.2 to 0.7 eV under the highest, and with nitrogen can put it further. Its conduction edge passes over up to as many empty levels that are spread over fewer than ten atoms.", "run_times": ["r²SCAN and HSE06 on the channel's crystal in our DFT code (8 atoms): 26 s on 16 vCPUs (Intel Xeon).", "melt, quench and vibrations of the glass with PET-MAD, 6 runs (117 atoms): 1,514 to 3,008 s each on 4 vCPUs (AMD EPYC, Intel Xeon).", "r²SCAN relaxation of the glass in our DFT code, 6 runs (117 atoms): 183 to 1,057 s each on 16 vCPUs (AMD EPYC).", "levels of the glass in our DFT code, once with HSE06 and twice with dielectric-dependent PBE0, 6 runs (117 atoms): 254 to 480 s each on 16 vCPUs (AMD EPYC).", "melt and quench of the insulator on the channel with PET-MAD, 10 runs (234 atoms): 534 to 1,705 s each on 16 vCPUs (AMD EPYC, Intel Xeon).", "r²SCAN relaxation of the stack in our DFT code, 10 runs (234 atoms): 142 to 452 s each on 16 vCPUs (AMD EPYC, Intel Xeon)."]}